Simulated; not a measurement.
{"formula": "AgPd(BF4)F2", "space_group": "P1", "property": "electric field gradients and quadrupole couplings", "method": {"name": "r²SCAN", "program": "dft", "known_error": "In our tests on 74 crystals, 83 quadrupole couplings of various elements lay typically 10% from the measured ones, and within 25% four times in five, though small ones can be far off."}, "notes": ["The gradients are for atoms at rest. Vzz is the tensor's principal value of largest size. A coupling is the size of eQVzz/h, for the isotope's tabulated quadrupole moment Q (Stone, IAEA, INDC(NDS)-0833, 2021). A site's number counts its element's sites in the structure's order.", "The remaining notes are on the crystal's structure and ground state.", "r²SCAN puts Cu's and Ag's filled d levels too high, so such a compound's gap is typically 1 to 2 eV too narrow, and can close."], "caution": "Some of these results are doubtful; see the notes after them.", "structure": {"cell": {"a": 4.381, "b": 4.688, "c": 6.905, "alpha": 87.29, "beta": 93.88, "gamma": 62.57}, "sites": [["Ag", "1a", 0, 0, 0], ["Pd", "1a", 0.5216, 0.1862, 0.3674], ["B", "1a", 0.6114, 0.6376, 0.6684], ["F", "1a", 0.2911, 0.8896, 0.6847], ["F", "1a", 0.2825, 0.6218, 0.2553], ["F", "1a", 0.4837, 0.0568, 0.1065], ["F", "1a", 0.5786, 0.3498, 0.6366], ["F", "1a", 0.7556, 0.7083, 0.5055], ["F", "1a", 0.8362, 0.5664, 0.8345]], "relaxed_in": "r²SCAN", "starting_structure": "a calculated one from the Alexandria database"}, "values": {"sites": {"Ag": {"Vzz_1e21_V_per_m2": 5.76, "asymmetry": 0.83}, "Pd": {"Vzz_1e21_V_per_m2": null}, "B": {"Vzz_1e21_V_per_m2": -0.54, "asymmetry": 0.96, "Vzz_axis": "at 32° to its shortest bond (to F)", "isotope": "11B", "quadrupole_coupling_size_MHz": 0.533, "highest_NQR_line_MHz": 0.305}, "F1": {"Vzz_1e21_V_per_m2": 14.6, "asymmetry": 0.16}, "F2": {"Vzz_1e21_V_per_m2": 22.8, "asymmetry": 0.08}, "F3": {"Vzz_1e21_V_per_m2": 15.6, "asymmetry": 0.7}, "F4": {"Vzz_1e21_V_per_m2": 15.6, "asymmetry": 0.56}, "F5": {"Vzz_1e21_V_per_m2": 15.2, "asymmetry": 0.55}, "F6": {"Vzz_1e21_V_per_m2": 14.3, "asymmetry": 0.28}}}, "ground_state": {"method": "r²SCAN", "program": "dft", "energy_above_hull_meV_per_atom": 115, "magnetic_order": "none"}, "notes_on_the_results": {"notes": ["In 10²¹ V/m², Vzz comes out as −33.2 (asymmetry 0.12) at Pd. That isn't given as a value, since it's what is left of large parts that cancel, on which our codes have disagreed.", "By Löwdin's projections, B's p orbital along the axis of Vzz holds 0.51 electrons, and the two across it 0.51 each on average. These counts move charge from anions to cations, so they compare only between sites with like neighbours, and to about 0.03 electron. In our tests an imbalance of under 0.2 electron followed the gradient poorly.", "Where the asymmetry is near 1, Vzz's sign and axis say little.", "The remaining notes are on the crystal's structure and ground state.", "The crystal's relaxation moved far from the starting structure."]}, "run_times": {"this_property": ["r²SCAN single point with electric field gradients (9 atoms, 336 k-points): 9 s on 16 vCPUs (AMD EPYC).", "r²SCAN single point (9 atoms, 336 k-points): 13 s on 16 vCPUs (AMD EPYC).", "Together these used 5.9 vCPU-minutes."]}}